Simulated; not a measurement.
{"formula": "La2Am", "space_group": "R-3m", "property": "Bader charges", "method": {"name": "r²SCAN, with Bader's analysis of the density", "program": "our DFT code", "known_error": "In our tests on over 100 crystals, our DFT code's and VASP's mean charges of an element differed by 0.01 e in the median, and by about 0.3 e at most, in perchlorates, where our DFT code's match a calculation with all the electrons."}, "notes": ["A Bader charge is not an oxidation state: in a salt it's usually smaller, and in an alloy it also counts how the atoms share the space.", "Our own script averages the atoms' charges, and gives any maximum of the density on a bond between two like atoms of a non-metal or metalloid to those atoms.", "Electrons between the atoms, as in an electride, count as an atom's unless the density has a maximum there.", "The values leave out spin–orbit coupling.", "The remaining notes are on the crystal's structure and ground state.", "Nearly all the compounds of Am from which the hull is built are copies of like elements' compounds, so a missing competing phase is likelier than usual.", "A partly filled 5f shell has several states in r²SCAN, and a calculation can end in one that is up to 0.1 eV per atom above the lowest, with another gap and another ranking of the magnetic orders. In our tests, r²SCAN's volumes for metals with moments on americium ran from 4 to 15% too large. In our tests against measurement, r²SCAN bound trivalent americium too weakly, by about 0.8 eV for each Am atom, and tetravalent by 0.4. So it can make americium divalent where it really isn't.", "The ground state's moments on americium are the spins alone, without the orbital moments that spin–orbit coupling brings. In trivalent americium, the usual kind, the orbital moment cancels the spin, so americium may really have no moment.", "DFT can miss strong correlation in the 5f bands of americium, so the real states at the Fermi level may be quite different.", "r²SCAN can give a metal moments that are too large, or that the real one lacks, and can choose the wrong order."], "values": {"mean_charges_e": {"La": 0.07, "Am": -0.14}, "mean_basin_volumes_Å3": {"La": 37.0, "Am": 37.0}}, "structure": {"cell": {"a": 3.774, "c": 53.931}, "sites": [["La", "6c", 0, 0, 0.1379], ["La", "6c", 0, 0, 0.3052], ["Am", "6c", 0, 0, 0.4165]], "relaxed_in": "r²SCAN", "starting_structure": "a guess, made by putting other elements into another crystal's structure, with its cell estimated from like compounds, by learned potentials and a fit to DFT's volumes"}, "ground_state": {"method": "r²SCAN", "program": "our DFT code", "energy_above_hull_meV_per_atom": 23, "magnetic_order": "ferromagnetic"}, "notes_on_the_results": {"notes": ["The remaining notes are on the crystal's structure and ground state.", "The crystal lies 23 meV per atom above another structure of this formula, one built by analogy with a form of La₂Nd, in space group I4/mmm."]}, "run_times": {"this_property": ["Our DFT code, r²SCAN single point with Bader charges (6 atoms, 484 k-points, spin-polarised): 39 s on 4 vCPUs (AMD EPYC)."]}}